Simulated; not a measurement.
{"formula": "Zr2Co2Si", "space_group": "C2/c", "property": "plasma frequency and Fermi velocity", "method": {"name": "r²SCAN", "program": "The DFT code and BoltzTraP2 26.3.1", "known_error": "In our tests on 28 metals, its plasma frequencies missed the measured ones by 13% in the median and were mostly too high, most of all in the magnets Fe and FeSn, at 1.7 and 2.6 times the measured."}, "notes": ["BoltzTraP2 interpolated the bands from 2798 irreducible k-points. The sums over the Fermi surface are at 300 K, without spin–orbit coupling. The plasma frequency is Drude's, unscreened. All electrons are taken to have one mean free path λ, which isn't calculated. Correlations that make electrons heavier are left out.", "The remaining notes are on the crystal's structure and ground state.", "r²SCAN puts the magnetic metals Cr, Fe and Co too low in energy beside many of their compounds, so one that has been made can seem unstable, most of all where that element is among its competing phases."], "values": {"plasma_frequency_eV": 2.68, "rms_fermi_velocity_1e5_m_per_s": 2.11, "resistivity_times_mean_free_path_1e-16_ohm_m2": 16.0, "lowest_plasma_frequency_eV": 2.17, "highest_plasma_frequency_eV": 3.16, "resistivity_times_mean_free_path_along_best_axis_1e-16_ohm_m2": 11.7, "resistivity_times_mean_free_path_along_worst_axis_1e-16_ohm_m2": 23.1}, "structure": {"cell": {"a": 8.816, "b": 5.017, "c": 7.071, "beta": 103.36}, "sites": [["Zr", "8f", 0.1484, 0.1405, 0.1479], ["Co", "8f", 0.1333, 0.3642, 0.5046], ["Si", "4e", 0, 0.6387, 0.25]], "relaxed_in": "r²SCAN", "starting_structure": "a calculated one from the Alexandria database"}, "ground_state": {"method": "r²SCAN", "program": "dft", "energy_above_hull_meV_per_atom": 105, "magnetic_order": "none"}, "notes_on_the_results": {"notes": ["The plasma frequency is 3.16 eV at 6° from c, 2.62 along b and 2.17 at 6° from the normal to the bc plane, with a root mean square of 2.68. On their own k-mesh, these sums have 0.94 states per eV and atom at the Fermi level.", "The resistivity times λ is 11.7 × 10⁻¹⁶ Ω m² at 7° from c, 16.9 along b and 23.1 at 7° from the normal to the bc plane, with a harmonic mean of 16.0."]}, "run_times": {"this_property": ["r²SCAN single point with band energies, 9 runs (10 atoms, 300 k-points): from 11 s (bands at 140 k-points) to 57 s (bands at 932 k-points) on 16 vCPUs, summing to 3.4 min.", "BoltzTraP2, band interpolation and Boltzmann transport, 4 runs (10 atoms, 8 bands): from 5 s (140 irreducible k-points) to 59 s (2,798 irreducible k-points) on 4 vCPUs (AMD EPYC), summing to 78 s.", "Together these used 59 vCPU-minutes."]}}